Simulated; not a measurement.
{"series": "Capture at the levels of Al_Zr in monoclinic ZrO₂", "what_changes": "the charge", "about": "These values are gathered from the members' own records, and the series may have further members that aren't given here. A pair of members is compared in the methods that have both. The methods disagree on it if two put it in opposite orders, each by more than any stated margin, and it's otherwise too close to tell if one is within that margin. Signs are counted likewise. A percentage is null where the mean size is within the margin. Agreement between methods doesn't show that they're right.", "quantities": [{"quantity": "the level above the valence band, in eV", "methods_and_checks": ["DFT, in supercells of 120 to 224 sites, with the screened hybrid HSE06, r²SCAN with 1/ε∞ of exact exchange (DD-r²SCAN), the middle-range hybrid HISS and plain r²SCAN. Each has its own band edges and its own curves, along the line between the two charges' minima. A small v is a vacancy. HSE06's levels passed their lab check, missing 55 measured ones, mostly in Si, Ge and GaN, by 0.13 eV on average (10% of the gap), while HISS's and r²SCAN's failed it. HSE06's differences within a host missed by 0.14 eV, nearly their own mean size, its only three in oxides were about 0.4 eV too shallow, and no gate oxide or silicon nitride was checked."], "members": [{"member": "(+1/0)", "note": "Its own record has further notes. The search for starts, in HSE06 or r²SCAN, met a state well under its own lowest Al_Zr(+1), at this charge or another, in which the host had rearranged further or another defect had formed. That state wasn't taken as a start. The search for starts, in HSE06 or r²SCAN, met a state well under its own lowest Al_Zr(0), at this charge or another, in which the host had rearranged further or another defect had formed. That state wasn't taken as a start.", "HSE06": 0.58, "DD-r²SCAN": 0.99, "HISS": 1.05, "r²SCAN": 0.01}, {"member": "(0/-1)", "note": "Its own record has further notes. The search for starts, in HSE06 or r²SCAN, met a state well under its own lowest Al_Zr(0), at this charge or another, in which the host had rearranged further or another defect had formed. That state wasn't taken as a start.", "HSE06": 0.95, "DD-r²SCAN": 1.39, "HISS": 1.53, "r²SCAN": 0.26}], "agreement": {"margin": 0.03, "all methods": {"on_each_member's_sign": {"disagree": 0}, "on_each_pair's_order": {"disagree": 0}}, "DD-r²SCAN against HSE06": {"on_each_member's_sign": {"agree": 2, "disagree": 0}, "on_each_pair's_order": {"disagree": 0}, "mean_difference": 0.425, "mean_absolute_difference_as_percent_of_the_mean_size": 55.6, "mean_absolute_difference_in_changes_between_members_as_percent_of_their_mean_size": 8.1}, "HISS against HSE06": {"on_each_member's_sign": {"agree": 2, "disagree": 0}, "on_each_pair's_order": {"disagree": 0}, "mean_difference": 0.525, "mean_absolute_difference_as_percent_of_the_mean_size": 68.6, "mean_absolute_difference_in_changes_between_members_as_percent_of_their_mean_size": 29.7}, "r²SCAN against HSE06": {"on_each_member's_sign": {"disagree": 0}, "on_each_pair's_order": {"disagree": 0}, "mean_difference": -0.63, "mean_absolute_difference_as_percent_of_the_mean_size": 82.4, "mean_absolute_difference_in_changes_between_members_as_percent_of_their_mean_size": 32.4}}}, {"quantity": "the mean of the two charges' relaxation energies, in eV", "methods_and_checks": ["DFT, in supercells of 120 to 224 sites, with the screened hybrid HSE06, r²SCAN with 1/ε∞ of exact exchange (DD-r²SCAN), the middle-range hybrid HISS and plain r²SCAN. Each has its own band edges and its own curves, along the line between the two charges' minima. A small v is a vacancy. These missed their lab check: 20 in HSE06, mostly in GaN, were too large by 0.17 eV on average (53% of their mean), as an offset and not a factor, though changes within a host were good to 28%."], "members": [{"member": "(+1/0)", "note": "Its own record has further notes. HSE06's, DD-r²SCAN's and r²SCAN's rest on an extended curve.", "HSE06": 1.1, "DD-r²SCAN": 1.21, "HISS": 1.34, "r²SCAN": 0.71}, {"member": "(0/-1)", "note": "Its own record has further notes. HSE06's, DD-r²SCAN's and r²SCAN's rest on an extended curve.", "HSE06": 1.31, "DD-r²SCAN": 1.43, "HISS": 1.58}]}, {"quantity": "the classical barrier to capturing a hole, in eV, where the level is in the gap and the curves give one under 2.5", "methods_and_checks": ["DFT, in supercells of 120 to 224 sites, with the screened hybrid HSE06, r²SCAN with 1/ε∞ of exact exchange (DD-r²SCAN), the middle-range hybrid HISS and plain r²SCAN. Each has its own band edges and its own curves, along the line between the two charges' minima. A small v is a vacancy. These missed their lab check: half of 16 in HSE06 were 0.12 to 2.3 eV where the measured activation energy is under 0.09, so a high one doesn't show that the real capture is slow."], "members": [{"member": "(+1/0)", "note": "Its own record has further notes. HSE06's, DD-r²SCAN's and r²SCAN's rest on an extended curve.", "HSE06": 0.06, "DD-r²SCAN": 0.01, "HISS": 0.01}, {"member": "(0/-1)", "note": "Its own record has further notes. HSE06's, DD-r²SCAN's, HISS's and r²SCAN's rest on an extended curve.", "HSE06": 0.02, "DD-r²SCAN": 0.0, "HISS": 0.0, "r²SCAN": 0.07}]}]}